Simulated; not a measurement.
{"material": "amorphous SiO₂/largely crystalline HfO₂ with an oxide layer of 75% Nb and 25% Ga", "family": "dipole layers between amorphous silica and largely crystalline hafnia", "design": {"dopant": "Ga", "codopant": "Nb", "share": 75}, "added_cations_1e14_per_cm2": {"Ga": 1.81, "Nb": 5.44}, "method": "Learned potentials made this structure. NEP89 quenched the two films, and PET-MAD relaxed them, and then, with every mass set to 25 u, melted the middle of the stack at 5000 K, held it at 3200 K for 4.5 ps, cooled it to 1400 K in 9 ps and then to 100 K, and relaxed it. r²SCAN at 500 eV (PAW, Γ point, dipole correction) then relaxed it for up to 12 steps, towards 0.12 eV/Å. Atoms tagged 0 stayed where the potentials put them, and those tagged 2 moved as one body. The undoped stacks' and crystalline oxides' values were calculated beforehand in the DFT code, with the same PAW files. A threshold shift is the vacuum step of a blank, which is the same stack with a layer of HfO₂, less this stack's.", "check_against_measurements": "This method missed its check: for six elements, differences between mean shifts were 0.32 V off, where 0.25 was allowed and predicting no change gives 0.44. That supports a large change's direction, and not its size. The other quantities are unchecked. No measured shift was compared for Ga. No measured shift was compared for Nb.", "limits": "There is no silicon channel, gate metal or fixed charge, and the layer was put at the interface by hand. The potentials have no explicit long-range electrostatics. PET-MAD's energies favour large dipoles more than r²SCAN's do, so it probably exaggerates differences between layers. The slab's free faces can set its gap. The melt's height is fixed by an assumed volume for each oxide, which the added thickness mostly repeats.", "note": "This is one small glass. Its step scatters from glass to glass by 0.6 to 1.2 V, depending on the layer, so only the mean of many is a prediction. A state's shares are as the DFT code divides it among the atoms, and another division would give other shares.", "zero_of_the_shifts": "The blank only adds HfO₂ to HfO₂, which should shift nothing, yet its vacuum step lies 0.26 ± 0.05 V from that of the stack with no layer, for an unknown cause. So the zero of these shifts is unsure by about that much, and those from the blank were mostly more negative than the measured ones. This layer's mean shift is negative from the blank and positive from the stack with no layer, so the calculation doesn't show which way it moves a threshold.", "threshold_shift_of_all_cells_V": {"mean": -0.053, "standard_error": 0.064, "cells": 125, "mean_from_the_stack_with_no_layer": 0.201}, "r2SCAN": {"vacuum_step_hafnia_less_silica_eV": -1.783, "slab_gap_eV": 3.251, "highest_filled_state_shares": {"O": 0.93, "Si": 0.0, "Hf": 0.06, "Nb": 0.01, "Ga": 0.0}, "lowest_empty_state_shares": {"O": 0.31, "Si": 0.01, "Hf": 0.01, "Nb": 0.65, "Ga": 0.02}, "threshold_shift_V": -0.113, "largest_force_left_eV_per_angstrom": 0.085, "dopants": {"Ga": {"effective_coordination_number": 3.82, "oxygen_bond_angstrom": 1.868, "share_of_its_oxygens_on_Si": 0.0, "share_of_its_oxygens_on_Hf": 0.43}, "Nb": {"effective_coordination_number": 4.62, "oxygen_bond_angstrom": 1.917, "share_of_its_oxygens_on_Si": 0.31, "share_of_its_oxygens_on_Hf": 0.46}}, "Si_O_Si_bridges": 43, "oxygens_on_one_Si": 10, "O_O_bonds": 0}, "structure_from_the_learned_potentials": {"cell_angstrom": [10.5, 10.5, 30.0], "elements": "O O O O Si Si O Si Si Si Si O O Si O O O O Si O O O Si O O O Si Si O Si Si Si Si O O O O Si O O O Si O Si O O O O Si O O O O O O Si Si O Si O O O O O Si O O O O Si O O Hf O O O O O O O O O O O O O O Hf O Hf O Hf O O Hf O O O O O Hf Hf O Hf O O O O O Hf O Hf Hf Hf O Hf O Hf O Hf O O O O O O Hf Hf Hf O Hf O O O Hf Hf Hf O O O O Hf Hf O Nb Nb O Nb O O O Nb O O O O O O O Nb Ga Nb O Ga O O O O O O", "tags": "11100110101111110100100100100100010101110111101110000011010011101010010111211112112221122211221212112121222222211222121212121112221211212112111211111111111111111111111111", "positions_angstrom": [[1.794, 3.454, 11.041], [0.034, 7.616, 12.817], [6.222, 2.68, 14.724], [1.158, 9.436, 7.517], [10.282, 9.322, 8.323], [7.462, 6.647, 12.282], [5.263, 0.75, 12.94], [3.871, 9.848, 6.831], [1.017, 2.323, 11.902], [7.702, 5.45, 6.783], [4.122, 0.104, 9.7], [4.39, 6.723, 11.267], [0.733, 5.819, 11.184], [9.363, 8.678, 13.142], [4.43, 8.787, 12.849], [9.97, 2.815, 12.185], [6.388, 6.367, 6.584], [0.871, 1.035, 10.937], [8.786, 3.986, 9.176], [4.925, 8.612, 6.661], [10.327, 4.325, 9.384], [4.45, 1.598, 9.153], [5.206, 7.167, 7.344], [8.785, 1.013, 10.642], [5.641, 7.363, 8.909], [8.546, 9.056, 5.743], [4.592, 7.153, 12.833], [4.771, 2.083, 7.64], [7.656, 3.997, 6.048], [1.2, 4.671, 10.137], [1.164, 9.407, 5.905], [3.706, 4.853, 8.24], [9.131, 0.048, 6.146], [4.873, 4.938, 9.403], [3.899, 6.18, 7.304], [8.042, 3.554, 10.514], [9.299, 10.493, 7.776], [8.557, 2.382, 11.492], [4.91, 8.21, 15.517], [6.109, 6.662, 13.205], [9.624, 7.906, 7.863], [10.078, 0.084, 10.972], [5.688, 5.161, 15.265], [6.511, 1.488, 13.662], [5.436, 9.932, 10.497], [0.422, 7.996, 5.497], [3.308, 0.134, 11.142], [6.92, 6.196, 10.825], [5.464, 6.287, 10.112], [3.931, 3.467, 7.408], [6.352, 2.299, 7.507], [4.395, 0.877, 6.596], [0.125, 0.099, 5.44], [2.744, 9.601, 5.647], [5.641, 3.059, 17.47], [10.171, 3.888, 16.737], [9.46, 7.758, 6.227], [9.845, 10.066, 12.487], [7.792, 2.586, 6.854], [8.871, 6.288, 6.007], [8.784, 5.716, 12.608], [7.394, 2.204, 12.549], [7.997, 8.185, 12.422], [8.246, 1.367, 5.864], [4.658, 10.119, 11.956], [8.867, 2.793, 8.065], [1.724, 1.942, 13.303], [2.251, 5.004, 8.938], [7.91, 5.144, 8.388], [10.424, 6.019, 12.584], [3.472, 9.816, 8.419], [10.335, 9.388, 9.925], [1.709, 2.633, 19.248], [5.761, 5.802, 20.445], [1.452, 9.47, 24.557], [0.842, 5.084, 16.829], [2.967, 7.692, 18.963], [10.094, 3.225, 18.236], [8.601, 5.928, 20.84], [6.694, 5.971, 24.56], [0.879, 8.832, 17.533], [5.66, 2.613, 20.309], [1.766, 7.719, 22.741], [9.509, 9.474, 24.508], [9.506, 5.979, 24.515], [8.411, 0.595, 18.966], [5.814, 7.766, 18.926], [5.547, 0.722, 24.129], [4.296, 4.229, 22.547], [8.138, 5.975, 23.038], [3.197, 9.515, 20.818], [4.373, 7.742, 20.398], [4.296, 0.722, 22.542], [7.022, 4.224, 22.744], [7.084, 9.441, 19.182], [7.021, 0.723, 22.744], [3.232, 5.995, 20.893], [4.252, 5.982, 24.505], [0.407, 6.83, 19.282], [0.74, 5.223, 13.741], [5.55, 4.223, 24.132], [4.663, 0.776, 20.542], [7.02, 7.723, 22.747], [4.34, 4.231, 20.476], [1.769, 0.722, 22.74], [9.548, 0.723, 22.554], [9.508, 2.473, 24.509], [6.695, 9.473, 24.56], [1.767, 4.226, 22.735], [2.884, 9.471, 23.024], [4.253, 9.474, 24.497], [9.865, 0.636, 20.389], [2.073, 9.672, 18.992], [0.304, 0.721, 24.135], [9.548, 4.226, 22.555], [5.546, 7.722, 24.133], [7.83, 4.313, 19.007], [0.304, 4.222, 24.136], [7.746, 1.924, 16.857], [0.302, 7.72, 24.139], [1.993, 9.87, 14.967], [1.45, 5.968, 24.558], [8.397, 9.446, 20.882], [1.451, 2.475, 24.551], [3.265, 4.197, 18.82], [3.097, 2.605, 20.962], [7.22, 2.291, 18.941], [2.887, 5.973, 23.027], [8.136, 9.473, 23.036], [4.254, 2.474, 24.496], [9.614, 4.066, 20.307], [6.695, 2.473, 24.556], [5.821, 0.668, 18.697], [0.48, 9.367, 20.439], [8.139, 2.473, 23.035], [9.734, 7.771, 20.449], [2.886, 2.474, 23.022], [1.025, 4.528, 19.809], [8.337, 2.426, 20.77], [9.549, 7.72, 22.554], [0.322, 2.392, 20.766], [1.984, 5.886, 18.547], [4.226, 1.411, 17.369], [4.296, 7.722, 22.544], [2.111, 2.258, 15.163], [7.103, 6.163, 19.162], [3.222, 6.101, 16.66], [2.121, 5.797, 15.019], [6.363, 5.764, 17.458], [7.353, 9.48, 17.09], [0.796, 0.783, 18.908], [6.721, 3.918, 16.096], [2.844, 3.873, 14.932], [3.257, 1.04, 19.164], [3.525, 9.948, 17.41], [3.432, 6.488, 13.787], [9.29, 8.831, 14.763], [7.377, 0.365, 14.447], [8.658, 4.331, 16.18], [0.524, 9.102, 15.782], [3.729, 9.55, 15.622], [8.21, 0.268, 16.152], [0.347, 2.84, 15.64], [5.02, 6.593, 16.32], [10.067, 0.268, 16.216], [5.696, 9.536, 20.687], [2.414, 2.288, 17.166], [1.117, 7.316, 15.301], [3.874, 1.059, 15.402], [8.295, 7.694, 18.968]]}, "structure_after_r2SCAN": {"cell_angstrom": [10.5, 10.5, 30.0], "elements": "O O O O Si Si O Si Si Si Si O O Si O O O O Si O O O Si O O O Si Si O Si Si Si Si O O O O Si O O O Si O Si O O O O Si O O O O O O Si Si O Si O O O O O Si O O O O Si O O Hf O O O O O O O O O O O O O O Hf O Hf O Hf O O Hf O O O O O Hf Hf O Hf O O O O O Hf O Hf Hf Hf O Hf O Hf O Hf O O O O O O Hf Hf Hf O Hf O O O Hf Hf Hf O O O O Hf Hf O Nb Nb O Nb O O O Nb O O O O O O O Nb Ga Nb O Ga O O O O O O", "tags": "11100110101111110100100100100100010101110111101110000011010011101010010111211112112221122211221212112121222222211222121212121112221211212112111211111111111111111111111111", "positions_angstrom": [[1.815, 3.488, 11.061], [0.096, 7.642, 12.832], [6.244, 2.645, 14.741], [1.158, 9.436, 7.517], [10.282, 9.322, 8.323], [7.522, 6.654, 12.258], [5.296, 0.772, 12.896], [3.871, 9.848, 6.831], [1.046, 2.34, 11.904], [7.702, 5.45, 6.783], [4.139, 0.098, 9.691], [4.437, 6.708, 11.276], [0.768, 5.867, 11.151], [9.411, 8.698, 13.132], [4.522, 8.786, 12.836], [10.002, 2.829, 12.189], [6.388, 6.367, 6.584], [0.905, 1.062, 10.925], [8.786, 3.986, 9.176], [4.925, 8.612, 6.661], [10.329, 4.312, 9.409], [4.45, 1.598, 9.153], [5.206, 7.167, 7.344], [8.818, 1.028, 10.647], [5.641, 7.363, 8.909], [8.546, 9.056, 5.743], [4.668, 7.152, 12.83], [4.771, 2.083, 7.64], [7.656, 3.997, 6.048], [1.208, 4.682, 10.138], [1.164, 9.407, 5.905], [3.706, 4.853, 8.24], [9.131, 0.048, 6.146], [4.882, 4.938, 9.398], [3.899, 6.18, 7.304], [8.049, 3.554, 10.52], [9.299, 10.493, 7.776], [8.588, 2.393, 11.501], [4.987, 8.177, 15.515], [6.184, 6.66, 13.199], [9.624, 7.906, 7.863], [10.115, 0.105, 10.964], [5.764, 5.121, 15.259], [6.537, 1.476, 13.658], [5.473, 9.941, 10.467], [0.422, 7.996, 5.497], [3.336, 0.104, 11.137], [6.958, 6.204, 10.808], [5.492, 6.281, 10.105], [3.931, 3.467, 7.408], [6.352, 2.299, 7.507], [4.395, 0.877, 6.596], [0.125, 0.099, 5.44], [2.744, 9.601, 5.647], [5.723, 3.032, 17.482], [10.244, 3.839, 16.732], [9.46, 7.758, 6.227], [9.894, 10.088, 12.484], [7.792, 2.586, 6.854], [8.871, 6.288, 6.007], [8.852, 5.736, 12.579], [7.449, 2.215, 12.582], [8.059, 8.193, 12.393], [8.246, 1.367, 5.864], [4.705, 10.116, 11.931], [8.867, 2.793, 8.065], [1.762, 1.942, 13.297], [2.251, 5.004, 8.938], [7.91, 5.144, 8.388], [10.487, 6.051, 12.566], [3.472, 9.816, 8.419], [10.353, 9.401, 9.924], [1.786, 2.588, 19.24], [5.848, 5.739, 20.443], [1.547, 9.425, 24.556], [0.904, 5.042, 16.825], [3.044, 7.644, 18.968], [10.17, 3.18, 18.233], [8.675, 5.886, 20.836], [6.79, 5.926, 24.559], [0.969, 8.794, 17.522], [5.738, 2.574, 20.301], [1.862, 7.674, 22.74], [9.605, 9.43, 24.507], [9.601, 5.934, 24.514], [8.486, 0.552, 18.972], [5.894, 7.716, 18.938], [5.642, 0.677, 24.128], [4.392, 4.184, 22.546], [8.234, 5.93, 23.037], [3.277, 9.48, 20.81], [4.449, 7.699, 20.396], [4.392, 0.677, 22.541], [7.118, 4.179, 22.744], [7.162, 9.395, 19.176], [7.116, 0.678, 22.743], [3.318, 5.948, 20.898], [4.348, 5.937, 24.504], [0.476, 6.772, 19.276], [0.822, 5.235, 13.696], [5.646, 4.178, 24.131], [4.74, 0.737, 20.534], [7.116, 7.678, 22.746], [4.412, 4.186, 20.472], [1.865, 0.677, 22.739], [9.644, 0.678, 22.553], [9.604, 2.428, 24.508], [6.791, 9.428, 24.559], [1.862, 4.181, 22.734], [2.98, 9.426, 23.023], [4.349, 9.429, 24.496], [9.944, 0.595, 20.386], [2.154, 9.633, 18.984], [0.399, 0.676, 24.134], [9.643, 4.181, 22.554], [5.642, 7.678, 24.132], [7.91, 4.269, 18.991], [0.4, 4.177, 24.135], [7.806, 1.861, 16.83], [0.397, 7.675, 24.138], [2.072, 9.826, 14.966], [1.546, 5.923, 24.558], [8.477, 9.4, 20.882], [1.547, 2.43, 24.55], [3.348, 4.163, 18.806], [3.179, 2.561, 20.959], [7.3, 2.242, 18.935], [2.982, 5.928, 23.026], [8.232, 9.428, 23.035], [4.349, 2.429, 24.495], [9.704, 4.025, 20.3], [6.79, 2.428, 24.555], [5.899, 0.629, 18.688], [0.556, 9.317, 20.424], [8.234, 2.428, 23.034], [9.813, 7.728, 20.443], [2.981, 2.43, 23.021], [1.11, 4.483, 19.801], [8.423, 2.387, 20.763], [9.644, 7.675, 22.553], [0.401, 2.355, 20.762], [2.053, 5.845, 18.528], [4.308, 1.382, 17.363], [4.391, 7.677, 22.543], [2.174, 2.222, 15.154], [7.184, 6.111, 19.16], [3.301, 6.076, 16.634], [2.19, 5.785, 14.997], [6.448, 5.727, 17.451], [7.442, 9.447, 17.086], [0.879, 0.742, 18.914], [6.792, 3.876, 16.1], [2.873, 3.854, 14.939], [3.34, 1.012, 19.152], [3.605, 9.909, 17.413], [3.506, 6.488, 13.787], [9.333, 8.86, 14.753], [7.383, 0.328, 14.43], [8.731, 4.279, 16.181], [0.598, 9.076, 15.773], [3.807, 9.518, 15.624], [8.28, 0.212, 16.106], [0.413, 2.793, 15.638], [5.104, 6.553, 16.297], [10.144, 0.233, 16.23], [5.773, 9.502, 20.679], [2.495, 2.25, 17.152], [1.146, 7.271, 15.319], [3.957, 1.022, 15.405], [8.375, 7.649, 18.962]]}, "run_times": ["melt and quench of 2 cells with the learned potential PET-MAD, 64 runs (170 atoms): 2,083 to 6,668 s each on 4 vCPUs (AMD EPYC, Intel Xeon).", "r²SCAN relaxation, 128 runs (170 atoms): 102 to 1,479 s each on 16 vCPUs (AMD EPYC, Intel Xeon).", "HSE06 single point, 4 runs (170 atoms): 487 to 857 s each on 16 vCPUs (AMD EPYC, Intel Xeon)."]}